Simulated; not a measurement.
{"formula": "Tb4GaSbS9", "space_group": "Aea2", "property": "relaxed structure and ground state", "method": {"name": "HSEsol", "program": "our DFT code", "in_general": "The crystal is relaxed with density functional theory in our DFT code, a plane-wave PAW code, using HSEsol, a hybrid of PBEsol with a quarter of exact exchange at short range, with spin. DFT starts from a learned potential's guess (PET-MAD or PET-OMat) where that lies near the starting structure, and from the starting structure too where the guess goes far. A few collinear magnetic orders are tried wherever a moment survives, and the relaxation keeps the starting symmetry unless such an order lowers it. All this is at 0 K, for perfectly ordered crystals, without zero-point energy, spin–orbit coupling, a Hubbard U or long-range dispersion forces. Here r²SCAN relaxes each crystal first and searches its magnetic orders. HSEsol then relaxes it again on a coarser k-mesh, and its energy is corrected to the usual mesh by the change that r²SCAN shows between the two. In HSE06, where we tested it, that leaves an error of about 2 meV per atom in an insulator, and up to 20 in a metal. Where both functionals give a crystal no moments and a gap of over 0.15 eV, and r²SCAN shows that the coarser mesh displaces its structure, that is corrected in the same way.", "caveats": ["Holding 4f in the core can leave false steps in formation energy against La and Lu, which keep it in the valence. We haven't measured them in HSEsol. A frozen 4f shell overstates the lanthanides' contraction. In our r²SCAN tests against measured cells, insulators' volumes were typically 2% too large with Pr or Nd and 1 to 2% too small with Dy to Tm, against 0.5% too large with Y, La or Lu.", "HSEsol keeps HSE06's screening length, which HSE06's authors chose partly by its agreement with 13 solids' measured band gaps, and this crystal may have been among them.", "Our PAW files hold the 4f electrons of Tb in the core, as those of a trivalent ion, so its 4f moments and levels are left out unless a method treats that shell by name."]}, "notes": ["Tb is calculated as trivalent, with its 4f electrons held in the core, so their moment and levels are left out. Its PAW file is pslibrary's, regenerated by Quantum ESPRESSO 7.5's atomic code with an added f projector that was set by agreement with VASP.", "Holding 4f in the core can leave false steps in formation energy against La and Lu, which keep it in the valence. We haven't measured them in HSEsol. A frozen 4f shell overstates the lanthanides' contraction. In our r²SCAN tests against measured cells, insulators' volumes were typically 2% too large with Pr or Nd and 1 to 2% too small with Dy to Tm, against 0.5% too large with Y, La or Lu."], "values": {"volume_Å3_per_atom": 21.34, "density_g_per_cm3": 5.79, "formation_energy_eV_per_atom": -1.783, "band_gap_eV": 3.02, "least_direct_gap_eV": 3.08, "magnetic_order_without_4f_moments": "none"}, "structure": {"cell": {"a": 13.384, "b": 13.695, "c": 13.974}, "sites": [["Tb", "8b", 0.1007, 0.1729, 0], ["Tb", "8b", 0.1037, 0.1095, 0.4522], ["Tb", "8b", 0.1842, 0.1666, 0.7191], ["Tb", "8b", 0.1859, 0.391, 0.492], ["Ga", "8b", 0.0914, 0.3948, 0.2277], ["Sb", "8b", 0.1129, 0.4184, 0.7632], ["S", "4a", 0, 0, 0.0086], ["S", "4a", 0, 0, 0.6344], ["S", "8b", 0.0108, 0.1957, 0.8211], ["S", "8b", 0.0681, 0.2534, 0.5765], ["S", "8b", 0.0814, 0.0936, 0.2551], ["S", "8b", 0.1001, 0.4083, 0.9368], ["S", "8b", 0.1901, 0.3013, 0.1321], ["S", "8b", 0.198, 0.488, 0.3164], ["S", "8b", 0.2438, 0.2337, 0.3863], ["S", "8b", 0.2471, 0.0578, 0.072]], "relaxed_in": "HSEsol", "starting_structure": "a measured one from the Crystallography Open Database", "before_relaxation": {"space_group": "Aea2", "cell": {"a": 13.53, "b": 13.85, "c": 14.05}, "sites": [["Tb", "8b", 0.1008, 0.1716, 0], ["Tb", "8b", 0.1036, 0.1113, 0.4472], ["Tb", "8b", 0.1824, 0.1658, 0.7167], ["Tb", "8b", 0.1864, 0.3908, 0.4897], ["Ga", "8b", 0.0919, 0.3949, 0.2266], ["Sb", "8b", 0.1129, 0.4203, 0.7594], ["S", "4a", 0, 0, 0.0079], ["S", "4a", 0, 0, 0.6345], ["S", "8b", 0.0088, 0.1957, 0.8211], ["S", "8b", 0.0681, 0.2531, 0.5738], ["S", "8b", 0.0814, 0.0941, 0.2491], ["S", "8b", 0.0994, 0.4105, 0.9327], ["S", "8b", 0.1901, 0.3014, 0.1312], ["S", "8b", 0.1971, 0.4887, 0.3149], ["S", "8b", 0.2458, 0.2342, 0.3837], ["S", "8b", 0.2489, 0.0573, 0.0688]]}}, "measured": ["Measured at an unlisted temperature: a = 13.530 Å, b = 13.850 Å and c = 14.050 Å (Chen et al., Journal of the American Chemical Society, 2011; COD 4105842). The relaxed volume is 2.7% smaller. In the measured cell, the relaxed fractional coordinates put every atom within 0.06 Å of its measured place."], "notes_on_the_results": {"notes": ["Relaxed Tb₄GaSbS₉: space group Aea2, 60 atoms in the primitive cell, 21.34 Å³ per atom, 5.79 g/cm³", "Neighbours: Tb1 has 7 S (6 at 2.70 to 2.82 and 1 at 3.34 Å) [2 more S at 3.74 to 3.83 Å]. Tb2 has 7 S (6 at 2.67 to 2.78 and 1 at 3.26 Å) [2 more S at 3.58 to 3.66 Å]. Tb3 has 8 S (6 at 2.69 to 2.81 and 2 at 3.33 to 3.56 Å). Tb4 has 7 S at 2.67 to 2.98 Å [1 more S at 3.75 Å]. Ga has 4 S at 2.26 to 2.30 Å [GaS₄ tetrahedron, angles 106 to 112°]. Sb has 4 S (2 at 2.44, 1 at 2.61 and 1 at 2.80 Å) [SbS₄, all to one side, with angles of 80 to 159°]. S1 has 4 Tb (2 at 2.73 and 2 at 2.91 Å). S2 has 2 Ga at 2.30 Å (111° apart) and 4 Tb (2 at 3.26 and 2 at 3.56 Å). S3 has 1 Ga at 2.26 Å and 2 Tb at 2.75 and 2.79 Å. S4 and S9 have 4 Tb at 2.67 to 2.79 Å. S5 has 2 Sb at 2.44 and 2.61 Å and 2 Tb at 2.78 and 3.33 Å. S6 has 1 Sb at 2.44 Å and 4 Tb (3 at 2.75 to 2.98 and 1 at 3.34 Å). S7 has 1 Ga at 2.27 Å and 3 Tb (1 at 2.78, 1 at 2.82 and 1 at 2.85 Å). S8 has 1 Ga at 2.28 Å, 2 Tb at 2.79 and 2.81 Å and 1 Sb at 2.80 Å. S10 has 4 Tb (1 at 2.67, 2 at 2.70 and 1 at 2.71 Å). The shortest Tb–Sb distance is 3.63 Å, Sb–Sb 3.76 Å, Ga–Ga 3.78 Å, Tb–Ga 3.79 Å and Tb–Tb 3.94 Å.", "Formation energy: −1.783 eV per atom, from hcp Tb (space group P6_3/mmc, with weak ferromagnetic 5d moments in HSEsol), α-Ga (space group Cmce), rhombohedral Sb (space group R-3m) and orthorhombic S₈ (space group Fddd).", "Magnetism: no moments. Tb's 4f moment is left out, since its 4f electrons are held in the core.", "r²SCAN had relaxed the crystal to 22.18 Å³ per atom.", "Band gap (HSEsol): 3.02 eV, indirect, from a point near k = (0.33, 0, 0) to the zone-boundary point k = (0, 0, 1). The least direct gap is 3.08 eV, at a point near k = (0.33, 0, 0). On this structure r²SCAN's gap is 2.59 eV, and its least direct gap is 2.65 eV. Here k is in the reciprocal axes of the conventional cell."]}, "run_times": {"this_calculation": ["The learned potential PET-OMat, first guess at the structure, which DFT may not use (60 atoms): 9 s on 4 vCPUs (AMD EPYC).", "Our DFT code, r²SCAN single point, 3 runs (60 atoms): from 27 s (8 k-points, spin-polarised) to 66 s (32 k-points) on 16 vCPUs, summing to 2.2 min.", "Our DFT code, r²SCAN single point (60 atoms, 4 k-points): 30 s on 4 vCPUs (Intel Xeon).", "Our DFT code, r²SCAN relaxation (60 atoms, 8 k-points, 7 steps): 32 s on 16 vCPUs (AMD EPYC).", "Our DFT code, HSEsol relaxation (60 atoms, 4 k-points, 8 steps): 39 min on 32 vCPUs (AMD EPYC).", "Our DFT code, r²SCAN single point with band energies, 2 runs (60 atoms, 8 k-points): 59 s (bands at 32 k-points) and 1.9 min (bands at 47 k-points) on 16 vCPUs.", "Our DFT code, HSEsol single point with band energies (60 atoms, 4 k-points, bands at 1 k-point): 8.3 min on 32 vCPUs (AMD EPYC).", "Together these used 27 vCPU-hours."]}}